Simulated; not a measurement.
{"formula": "YTaO4", "space_group": "C2/c", "property": "point defect", "of": {"defect": "Co on Ta's site"}, "method": {"name": "r²SCAN supercell at one k-point, searched from several starting structures in PBEsol, relaxed in VASP, given its energies by single points in our DFT code, corrected for its size, and set against HSE06's band edges", "program": "VASP 6.6.1 for the supercells' structures, with our DFT code for their energies, our DFT code for the band edges and the permittivity, our DFT code for the search for higher spins, and pydefect 0.10.1 for the correction", "known_error": "Twenty-nine levels of Ti to Cu, nearly all in tetrahedral semiconductors, were 0.2 eV from measured ones on average, but both in gaps of over 3.5 eV were 0.8 too high; formation energies were 0.5 eV off for Schottky and Frenkel pairs, nearly all in halides, and a like calculation of neutral oxygen vacancies was 0.8 eV off. All those tests but the oxygen vacancies' had VASP's energies for the supercells, and not our DFT code's. For those energies the cells weren't relaxed again in our DFT code, which would usually change the energies only slightly. A capture's relaxation and emission peak are more sensitive to that."}, "notes": ["Charges from +4 to −4 were calculated, in a supercell of 60 atoms whose images lie 9.8 Å apart. There, at one mean-value k-point, away from Γ, VASP relaxed 46 defect structures with PBEsol, and then, with r²SCAN, the best at each charge that the defect held. A relaxation stops, often at its first step in the second functional, once it is predicted to gain under 4 meV more in the first or 8 meV in the second, and that gain is counted. One that runs out of steps may have up to 50 meV left. The size correction (after Kumagai and Oba) uses a static permittivity of 13 to 29 by axis.", "Where Co has a partly filled d or f shell, its levels are less sure, since r²SCAN misplaces such a shell.", "The remaining notes are on the crystal's structure and ground state.", "In a wide-gap oxide of Ti, V, Nb, Ta, Mo or W, the gap in r²SCAN is typically 0 to 15% below the measured edge of absorption, by our tests."], "caution": "Some of these results are doubtful; see the notes after them.", "structure": {"cell": {"a": 6.99, "b": 10.966, "c": 5.06, "beta": 130.65}, "sites": [["Y", "4e", 0, 0.1314, 0.25], ["Ta", "4e", 0, 0.6018, 0.25], ["O", "8f", 0.1575, 0.2903, 0.6607], ["O", "8f", 0.2426, 0.4686, 0.2118]], "relaxed_in": "r²SCAN", "starting_structure": "a calculated one from the Materials Project"}, "values": {"host_band_gap_eV": 5.71, "stable_charges": null, "transition_levels": [{"charges": "+3/+2", "above_valence_band_eV": null, "below_conduction_band_eV": null}, {"charges": "+2/0", "above_valence_band_eV": 1.1, "below_conduction_band_eV": 4.61}, {"charges": "0/-1", "above_valence_band_eV": 1.42, "below_conduction_band_eV": 4.3}, {"charges": "-1/-2", "above_valence_band_eV": 2.5, "below_conduction_band_eV": 3.21}, {"charges": "-2/-3", "above_valence_band_eV": 3.66, "below_conduction_band_eV": 2.06}], "formation_energy_with_fermi_level_at_valence_band_top_eV": {"+3": null, "+2": 0.44, "0": 2.64, "-1": 4.06, "-2": 6.56, "-3": 10.22, "-4": 16.53}, "formation_energy_with_fermi_level_in_mid_gap_eV": 0.85, "growth_for_these_energies": {"favours_the_defect": "most", "chemical_potentials_from_elements_at_0_K_eV": {"Co": -1.72, "Ta": -8.85}, "in_equilibrium_with": ["O₂ gas at 1000 K and 1 bar", "solid Y₃TaO₇ from the Materials Project", "solid Co₃O₄ from the Materials Project"]}, "unpaired_electrons": {"+3": 5, "+2": 4, "0": 4, "-1": 5, "-2": 4, "-3": 3}, "capture_of_a_carrier": {"charge_before": -1, "captures": "electron", "zero_phonon_line_eV": 3.21, "relaxation_energy_eV": 0.89, "mean_phonon_energy_meV": 69, "huang_rhys_factor": 12.9, "classical_barrier_to_nonradiative_capture_eV": 1.51, "emission_peak_if_radiative_eV": 2.32, "emission_width_at_300_K_eV": 0.63}}, "ground_state": {"method": "r²SCAN", "program": "our DFT code", "energy_above_hull_meV_per_atom": 0, "magnetic_order": "none"}, "notes_on_the_results": {"notes": ["Aligned by the mean electrostatic potential, HSE06's valence-band top lies 0.72 eV below r²SCAN's, and its conduction-band bottom 0.36 eV above r²SCAN's, whose gap is 4.63 eV with the supercell's settings. These values leave out spin–orbit coupling, which hardly changes the ground state's gap. Unless it is said below, a deep level stays put while those edges move, so its depth changes by that edge's shift.", "The formation energies and levels are from single points in our DFT code with r²SCAN, at the same k-point, on the structures that VASP relaxed: the perfect cell's and the defect's at charges of +4, +3, +2, +1, 0, −1, −2, −3 and −4. The elements' energies are our DFT code's too, as the chemical potentials are. The structures, the spins, the orbitals that decide which states count and the relaxation that follows a capture are VASP's. So are r²SCAN's own gap and band edges above, and the energy by which the perfect crystal traps a carrier, which therefore compares only roughly with the energies here.", "The level (+2/0) takes more than one electron at once, but the energy at a charge of +1 isn't settled, so a negative U isn't shown.", "At a charge of −2, with four unpaired electrons and 78% of the atoms' spin on one Co, it has 4 O at 1.82 to 2.00 Å, where Ta had 4 O at 1.86 to 1.94 Å. At a charge of −3, with three unpaired electrons and 90% of the atoms' spin on one Co, it has 4 O at 1.93 to 2.08 Å, where Ta had 4 O at 1.86 to 1.94 Å. At a charge of −1, with five unpaired electrons and 67% of the atoms' spin on one Co, it has 4 O at 1.77 to 1.91 Å, where Ta had 4 O at 1.86 to 1.94 Å. At a charge of 0, with four unpaired electrons and 63% of the atoms' spin on one Co, it has 5 O at 1.69 to 2.02 Å, where Ta had 4 O at 1.86 to 1.94 Å, and lies 0.3 Å off the site. At a charge of +2, with four unpaired electrons and 57% of the atoms' spin on one Co, it has 5 O at 1.72 to 1.96 Å, where Ta had 4 O at 1.86 to 1.94 Å (of which 1 O is now 2.64 Å away), and lies 0.9 Å off the site, and one O atom has moved 1.6 Å off its site.", "Where a closed shell's last filled and first empty orbitals lay close in energy and were at least partly localised, our DFT code relaxed it in r²SCAN both without spin and as a triplet. For the charge of +2, where they lay 0.52 eV apart, the triplet was then relaxed in VASP too, and there it lies 0.27 eV lower than the closed shell, and so takes its place. The same test on that triplet gave a quintet, which was then relaxed in VASP too, and there it lies 0.35 eV lower than the triplet, and so takes its place. No state with opposed spins and no net moment was sought.", "At a charge of −1 the defect can capture an electron from the conduction-band bottom, which frees 3.21 eV. The atoms then move, by 1.6 amu^½ Å in mass-weighted distance, and give 0.89 eV to phonons, so the emission peaks at 2.32 eV. Of that relaxation, 0.41 eV is the correction for the cell's size, mostly for the ions' polarisation beyond it. The motion and its forces are only those within the cell. By the forces that set off that motion, the phonons' mean energy is 69 meV, and so the Huang–Rhys factor is 13. That makes the band 0.58 eV wide at half its height in the cold, and 0.63 eV at 300 K. The two states' parabolas cross 1.5 eV up, which is the classical barrier to capture without light. Any error in HSE06's gap passes into these energies. Stiff modes rule the phonons' mean energy, so the Huang–Rhys factor is a lower bound. This isn't the light of a transition within Co's own d or f shells, which wasn't calculated. The electron is taken from its band's edge, though by this method it first traps itself in this crystal, by 0.62 eV, which would lower the zero-phonon line by as much. In our tests in GaN, this method's emission peaks were 0.15 to 0.9 eV too low.", "This method gives each carrier all of its band edge's move from r²SCAN to HSE06, or none of it, though a carrier may really take a part. Carriers that several atoms near the defect share are given none, which may leave the calculated state too low at a charge of +4, +3, +2, +1, 0 and −1. Carriers in a wide orbital are given all of it, which raises the calculated state by 1.4 eV at a charge of +4, and may be too much. So the energy at a charge of +4, +3 or +1 turns on that, and isn't settled. That leaves the list of stable charges and the level (+3/+2) unsettled.", "These numbers aren't settled, and are only for information. The charges that came out stable are +3, +2, 0, −1, −2 and −3. With the Fermi level at the valence-band top, the formation energy came out at 1.88 eV at a charge of +4, −0.30 eV at +3 and 1.59 eV at +1. Counted from the valence-band top, the runs put the level (+3/+2) at 0.73 eV.", "O₂ is taken as no richer than at 1000 K and 1 bar, and all else is at 0 K. With the Fermi level less than 2.43 eV below the conduction-band bottom its energy is below zero, so it would form until it had pushed the Fermi level back.", "The size correction reaches 1.7 eV, so the energy at a charge of −4 is less sure. Its structure at a charge of +3 isn't described here, and may differ by bonds that are broken or made. Only the nearest neighbours are listed, so longer bonds may be left out. In such a compound of Ta, HSE06's gap may be too wide as well as too narrow, and the levels' depths err with it. The edges' error also passes into the formation energies of charged states, and of those with a shallow or localised carrier.", "Another form of this crystal is 4 meV per atom lower, so this one may be unstable to a distortion that this supercell can't hold."]}, "run_times": {"this_property": ["Our DFT code, r²SCAN single point, 11 runs: from 6 s (60 atoms, 1 k-point) to 47 s (60 atoms, 1 k-point, spin-polarised, charged cell) on 4 vCPUs, summing to 4.8 min.", "Our DFT code, HSE06 single point with band energies (12 atoms, 45 k-points, bands at 4 k-points): 39 s on 16 vCPUs (AMD EPYC).", "Our DFT code, r²SCAN single point with band energies (12 atoms, 147 k-points, bands at 4 k-points): 11 s on 4 vCPUs (AMD EPYC).", "Our DFT code, r²SCAN DFPT Γ-point phonons, permittivity and Born charges with their ground state (12 atoms, 75 k-points, further k-points of its own for the field's response): 18 s on 16 vCPUs (AMD EPYC).", "pydefect, finite-size charge corrections, 55 runs: 1 to 4 s each on 4 vCPUs, summing to 2.1 min.", "Our DFT code, r²SCAN relaxation of a supercell's atoms, to compare its spins, 4 runs (60 atoms, 1 k-point): from 1.7 min (3 steps) to 7.4 min (spin-polarised, 5 steps) on 4 vCPUs (Intel Xeon), summing to 23 min.", "Its runs, timed or not, include those on the perfect crystal, and any on an element, but not those behind its hull of competing phases."]}}